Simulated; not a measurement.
{"formula": "Ba3W2O9", "space_group": "R-3c", "property": "point defect", "of": {"defect": "F on O's site", "site": ["O", "18e", 0.8549, 0, 0.25]}, "method": {"name": "r²SCAN supercell at one k-point, searched from several starting structures in PBEsol, relaxed in VASP, given its energies by single points in our DFT code, corrected for its size, and set against HSE06's band edges", "program": "VASP 6.6.1 for the supercells' structures, with our DFT code for their energies, our DFT code for the band edges and the permittivity, and pydefect 0.10.1 for the correction", "known_error": "Twenty donors' levels were 0.15 eV from measured ones on average, but the seven deeper than 0.1 eV were 0.4 off and the worst 1.4; formation energies were 0.5 eV off for Schottky and Frenkel pairs, nearly all in halides, and a like calculation of neutral oxygen vacancies was 0.8 eV off. All those tests but the oxygen vacancies' had VASP's energies for the supercells, and not our DFT code's. The cells weren't relaxed again in our DFT code, which would usually change the energies only slightly."}, "notes": ["Charges from +1 to −1 were calculated, in a supercell of 56 atoms whose images lie 10.2 Å apart. There, at one mean-value k-point, away from Γ, VASP relaxed nine defect structures with PBEsol, and then, with r²SCAN, the best at each charge that the defect held. A relaxation stops, often at its first step in the second functional, once it is predicted to gain under 4 meV more in the first or 8 meV in the second, and that gain is counted. One that runs out of steps may have up to 50 meV left. The size correction (after Kumagai and Oba) uses a static permittivity of 17.2 to 18.2 by axis. Of two sites it is on the one that is lowest at a charge of +1, by 0.40 eV in PBEsol. Its other charges were started only there, and on another site its levels may differ.", "Only the nearest neighbours are listed, so longer bonds may be left out. In such a compound of W, HSE06's gap may be too wide as well as too narrow, and the levels' depths err with it. The edges' error also passes into the formation energies of charged states, and of those with a shallow or localised carrier.", "The remaining notes are on the crystal's structure and ground state.", "In a wide-gap oxide of Ti, V, Nb, Ta, Mo or W, the gap in r²SCAN is typically 0 to 15% below the measured edge of absorption, by our tests."], "caution": "Some of these results are doubtful; see the notes after them.", "values": {"host_band_gap_eV": 5.01, "stable_charges": [1], "further_charges_may_be_stable": true, "transition_levels": [], "formation_energy_with_fermi_level_at_valence_band_top_eV": {"+1": -2.87}, "formation_energy_with_fermi_level_in_mid_gap_eV": -0.36, "growth_for_these_energies": {"favours_the_defect": "most", "chemical_potentials_from_elements_at_0_K_eV": {"F": -4.91, "O": -3.63}, "in_equilibrium_with": ["elemental W", "solid BaWO₄ from the Materials Project", "solid BaF₂ from the Materials Project"]}}, "structure": {"cell": {"a": 10.158, "c": 13.996}, "sites": [["Ba", "18e", 0.3291, 0, 0.25], ["W", "12c", 0, 0, 0.145], ["O", "18e", 0.8549, 0, 0.25], ["O", "36f", -0.0014, 0.1604, 0.0897]], "relaxed_in": "r²SCAN", "starting_structure": "a measured one from the Crystallography Open Database"}, "ground_state": {"method": "r²SCAN", "program": "our DFT code", "energy_above_hull_meV_per_atom": 0, "magnetic_order": "none"}, "notes_on_the_results": {"notes": ["Aligned by the mean electrostatic potential, HSE06's valence-band top lies 0.76 eV below r²SCAN's, and its conduction-band bottom 0.43 eV above r²SCAN's, whose gap is 3.82 eV with the supercell's settings. These values leave out spin–orbit coupling, which narrows the ground state's gap by 0.05 eV. Unless it is said below, a deep level stays put while those edges move, so its depth changes by that edge's shift.", "The formation energies and levels are from single points in our DFT code with r²SCAN, at the same k-point, on the structures that VASP relaxed: the perfect cell's and the defect's at charges of +1, 0 and −1. The elements' energies are our DFT code's too, as the chemical potentials are. The structures, the spins, the orbitals that decide which states count and the relaxation that follows a capture are VASP's. So are r²SCAN's own gap and band edges above.", "At a charge of +1, it has 2 W at 2.32 Å, 6 O at 2.61 to 2.75 Å and 4 Ba at 2.94 to 2.98 Å, where O had 2 W at 2.08 Å, 6 O at 2.55 to 2.74 Å and 4 Ba at 2.90 to 3.03 Å. At a charge of −1, it has 2 W at 2.41 Å, 6 O at 2.68 to 2.89 Å and 4 Ba at 2.74 to 3.28 Å, where O had 2 W at 2.08 Å, 4 O at 2.73 Å and 4 Ba at 2.90 to 3.03 Å, and lies 0.5 Å off the site.", "The following capture's numbers are only for information, and aren't settled, since the energy of one of its two charges isn't. At a charge of −1 the defect can capture a hole from the valence-band top, which frees 4.09 eV. The atoms then move, by 3.3 amu^½ Å in mass-weighted distance, and give 1.22 eV to phonons, so the emission peaks at 2.86 eV. Of that relaxation, 0.41 eV is the correction for the cell's size, mostly for the ions' polarisation beyond it. The motion and its forces are only those within the cell. By the forces that set off that motion, the phonons' mean energy is 58 meV, and so the Huang–Rhys factor is 21. That makes the band 0.63 eV wide at half its height in the cold, and 0.70 eV at 300 K. The two states' parabolas cross 1.7 eV up, which is the classical barrier to capture without light. Any error in HSE06's gap passes into these energies. This capture is at the level (0/−1), 4.09 eV above the valence-band top and 0.92 eV below the conduction-band bottom. That isn't among the levels above, since the state at a charge of 0 misses being stable by 0.12 eV where it comes nearest. In that state, with one unpaired electron and 65% of the atoms' spin on two W, it has 2 W at 2.35 Å, 6 O at 2.72 to 2.83 Å and 4 Ba at 2.82 to 3.18 Å, where O had 2 W at 2.08 Å, 5 O at 2.55 to 2.74 Å and 4 Ba at 2.90 to 3.03 Å, and lies 0.4 Å off the site.", "At a charge of −1, but for the move of the conduction-band bottom to HSE06's, electrons are bound hardly more deeply than in the perfect crystal, if at all, and may lie on the host. So that charge isn't counted. Whether a charge more negative than +1 is stable isn't known, since that turns on an energy that this method can't give.", "These numbers aren't settled, and are only for information. With the Fermi level at the valence-band top, the formation energy came out at 1.45 eV at a charge of 0 and 5.54 eV at −1. Counted from the valence-band top, the runs put the level (+1/−1) at 4.20 eV.", "F₂ and O₂ are taken as no richer than at 1000 K and 1 bar, and all else is at 0 K. With the Fermi level less than 2.87 eV above the valence-band top its energy is below zero, so it would form until it had pushed the Fermi level back."]}, "run_times": {"this_property": ["Our DFT code, HSE06 single point with band energies (28 atoms, 3×3×3 k-mesh, bands at 2 k-points): 1.7 min on 16 vCPUs (AMD EPYC).", "Our DFT code, r²SCAN single point with band energies (28 atoms, 54 k-points, bands at 4 k-points): 16 s on 4 vCPUs (AMD EPYC).", "Our DFT code, r²SCAN DFPT Γ-point phonons, permittivity and Born charges with their ground state (28 atoms, 3×3×3 k-mesh, further k-points of its own for the field's response): 56 s on 16 vCPUs (AMD EPYC).", "pydefect, finite-size charge corrections, 9 runs: 2 to 3 s each on 4 vCPUs (AMD EPYC), summing to 20 s.", "Our DFT code, r²SCAN single point, 4 runs (56 atoms, 1 k-point): from 29 s to 45 s (spin-polarised) on 4 vCPUs (Intel Xeon), summing to 2.3 min.", "Its runs, timed or not, include those on the perfect crystal, and any on an element, but not those behind its hull of competing phases."]}}